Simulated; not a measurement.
{"formula": "K3PaTa2O9", "space_group": "P-3m1", "property": "relaxed structure and formation energy", "method": {"name": "r²SCAN", "program": "dft", "known_error": "On compounds of Pa to Cm in our tests, with or without rVV10, it missed over 50 measured formation enthalpies by 0.07 to 0.08 eV per atom and 147 volumes by 2.2% on average. Its competing phases and elements may have used any of our builds. Put on one zero, their energies agreed within 0.13 meV per atom in nine of ten, but about one magnetic run in fifty ended in another state."}, "notes": ["A learned potential took the relaxation's first steps, and DFT finished it. No distortion of lower symmetry was looked for, except any that an order of spins or orbitals brings, so the crystal may be unstable against one.", "The values with spin–orbit coupling rest on a further run, with no atom moved. All the others leave it out. With Pa to Cm we haven't tested the coupling's effect on the formation energy against measurement, and it can differ much between functionals and between programs.", "The hull is built from a list of measured and predicted phases of these elements, in the same method. Most of those were relaxed by a learned potential and then loosely by DFT, which in a few left the potential's cell as it was.", "In our tests the cohesive energies of 22 transition metals missed by 0.4 eV per atom on average, and a compound carries its elements' errors in proportion.", "In our tests the cohesive energies of Th to Cm missed by up to 1 eV per atom.", "A label such as K1 counts that element's sites, in the structure's order.", "The formation energy is relative to bcc K, tetragonal Pa, bcc Ta and O₂ molecules.", "Our list of phases has no other structure of this formula, so none was compared.", "Few compounds of Pa have been made, so a missing competing phase is likelier than usual.", "Protactinium has no stable isotope, so this crystal is radioactive.", "Where empty 5f levels set the gap, that in r²SCAN can be far narrower than a hybrid functional's, and we haven't tested it against measurement.", "With spin–orbit coupling a gap in r²SCAN is usually too narrow, so it needn't be nearer the real one than the gap without."], "values": {"formation_energy_eV_per_atom": -3.063, "energy_above_hull_meV_per_atom": 11, "cohesive_energy_eV_per_atom": 6.42, "band_gap_eV": 3.39, "gap_is_direct": false, "least_direct_gap_eV": 3.44, "density_g_per_cm3": 6.8, "volume_Å3_per_atom": 13.9, "magnetic_order": "none", "formation_energy_with_spin_orbit_eV_per_atom": -3.068, "band_gap_with_spin_orbit_eV": 3.25, "least_direct_gap_with_spin_orbit_eV": 3.3, "dimensions_of_bonding": 3, "is_polar": false, "nearest_neighbours_Å": {"Ta–O": 1.99, "Pa–O": 2.17, "K–O": 2.88}, "neighbours": {"K1": "12 O (6 at 2.88 and 6 at 2.90 Å) [KO₁₂ cuboctahedron]", "K2": "12 O (3 at 2.89, 6 at 2.91 and 3 at 2.96 Å) [KO₁₂ cuboctahedron]", "Pa": "6 O at 2.17 Å [PaO₆ octahedron]", "Ta": "6 O (3 at 1.99 and 3 at 2.01 Å) [TaO₆ octahedron]", "O1": "2 Ta at 2.01 Å (180° apart) and 4 K (2 at 2.89 and 2 at 2.90 Å)", "O2": "1 Ta at 1.99 Å, 1 Pa at 2.17 Å and 4 K (1 at 2.88, 2 at 2.91 and 1 at 2.96 Å)"}, "shortest_distances_of_other_pairs_Å": {"K–Ta": 3.47, "K–Pa": 3.56}, "lowest_mixture_of_other_formulas": [{"formula": "KTaO3", "space_group": "Pm-3m", "share_of_atoms": 0.667, "formation_energy_eV_per_atom": -2.928, "structure_is_from": "the Materials Project"}, {"formula": "KPaO3", "space_group": "Pm-3m", "share_of_atoms": 0.333, "formation_energy_eV_per_atom": -3.368, "structure_is_from": "the Materials Project"}], "energy_above_that_mixture_meV_per_atom": 11}, "structure": {"cell": {"a": 5.807, "c": 7.142}, "sites": [["K", "1a", 0, 0, 0], ["K", "2d", "1/3", "2/3", 0.3303], ["Pa", "1b", 0, 0, 0.5], ["Ta", "2d", "1/3", "2/3", 0.8443], ["O", "3e", 0.5, 0, 0], ["O", "6i", 0.1744, 0.8256, 0.6794]], "relaxed_in": "r²SCAN", "before_relaxation": {"source": "a calculated one from the Alexandria database", "space_group": "P-3m1", "cell": {"a": 5.859, "c": 7.203}, "sites": [["K", "1a", 0, 0, 0], ["K", "2d", "1/3", "2/3", 0.3303], ["Pa", "1b", 0, 0, 0.5], ["Ta", "2d", "1/3", "2/3", 0.8438], ["O", "3e", 0.5, 0, 0], ["O", "6i", 0.1741, 0.8259, 0.6787]]}}, "notes_on_the_results": {"notes": ["Through its 6 O, Pa shares corners with 6 Ta. Through its 6 O, Ta shares corners with 3 Pa and 3 Ta (Ta–O–Ta 180°). That count leaves out K.", "No moments survive from a start with parallel spins.", "The band gap is indirect, from A to Γ. The least direct gap lies at A."]}, "run_times": {"relaxation_and_ground_state": ["The learned potential PET-MAD, first guess at the structure, which DFT may not use (15 atoms): 11 s on 4 vCPUs (AMD EPYC).", "r²SCAN single point, 3 runs (15 atoms): from 9 s (36 k-points) to 21 s (243 k-points) on 4 vCPUs (Intel Xeon), summing to 43 s.", "r²SCAN relaxation (15 atoms, 4×4×4 k-mesh, 5 steps): 12 s on 4 vCPUs (Intel Xeon).", "r²SCAN single point with band energies, 2 runs (15 atoms, 4×4×4 k-mesh): 8 s (bands at 7 k-points) and 18 s (bands at 39 k-points) on 4 vCPUs (Intel Xeon).", "r²SCAN+SOC single point with band energies, 2 runs (15 atoms, 36 k-points): 11 s (bands at 8 k-points) and 11 s (with a search for the band edges over many further k-points) on 16 vCPUs (Intel Xeon).", "Together these used 12 vCPU-minutes."]}}